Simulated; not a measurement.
{"formula": "CdZnMnTe3", "space_group": "Imm2", "property": "magnetic ordering temperature, exchange couplings and magnons", "method": {"name": "r²SCAN linear response, with a classical Monte Carlo", "program": "The DFT code and UppASD 6.0.2"}, "notes": ["The spins are turned slightly, with all the electrons free to relax, and the energy is mapped on E = −Σ J e·e over pairs of unit vectors, so a positive J favours parallel spins.", "The Curie–Weiss temperature is much rougher than an ordering temperature, and can have the wrong sign where couplings compete.", "A coupling's neighbours are the number of such pairs that an atom of its first site has, on average.", "With the same couplings, quantum spins S would have mean-field and Curie–Weiss temperatures (S + 1)/S times as large as these classical ones.", "The values leave out spin–orbit coupling.", "The remaining notes are on the crystal's structure and ground state.", "Without a U, the gap in r²SCAN+rVV10 of a compound with moments on an open d shell can be several times too narrow.", "With spin–orbit coupling a gap in r²SCAN+rVV10 is usually too narrow, so it needn't be nearer the real one than the gap without.", "r²SCAN+rVV10 can choose the wrong magnetic order, or give one to a crystal that really has none."], "caution": "Some of these results are doubtful; see the notes after them.", "values": {"neel_temperature_K": 88, "mean_field_temperature_K": 214, "curie_weiss_temperature_K": -221, "model_keeps_the_order": true, "magnon_bandwidth_meV": 23, "fastest_magnon_speed_km_per_s": 11, "mean_spins_with_what_they_induce_μB": {"Mn": 4.89}, "chief_couplings": [{"pair": "Mn–Mn", "distance_Å": 4.43, "neighbours": 4, "spins": "opposed", "J_meV": -14.0}, {"pair": "Mn–Mn", "distance_Å": 6.26, "neighbours": 4, "spins": "parallel", "J_meV": -0.08}, {"pair": "Mn–Mn", "distance_Å": 8.86, "neighbours": 2, "spins": "parallel", "J_meV": -0.13}, {"pair": "Mn–Mn", "distance_Å": 11.82, "neighbours": 16, "spins": "half opposed", "J_meV": -0.05}]}, "structure": {"cell": {"a": 4.419, "b": 4.432, "c": 19.05}, "sites": [["Cd", "2a", 0, 0, 0], ["Zn", "2a", 0, 0, 0.333], ["Mn", "2a", 0, 0, 0.6726], ["Te", "2b", 0, 0.5, 0.2556], ["Te", "2b", 0, 0.5, 0.591], ["Te", "2b", 0, 0.5, 0.91]], "relaxed_in": "r²SCAN+rVV10", "starting_structure": "a calculated one from the Materials Project"}, "ground_state": {"method": "r²SCAN+rVV10", "program": "dft", "energy_above_hull_meV_per_atom": 18, "magnetic_order": "antiferromagnetic"}, "notes_on_the_results": {"notes": ["In this calculation it is an insulator.", "All of one atom's couplings add up to: Mn +55.4 meV. In such a sum each counts as positive where it favours this order. The model fades them out between 7 and 14 Å, and each sum is of the faded ones, though the chief couplings are given whole. In the model, parallel spins lie 56 meV per spin above this order, with the structure held.", "In the model this order is stable against every small turn, so no spiral, canting or other order lies lower.", "In one direction its order has next to no stiffness, since its layers or chains are hardly coupled or since couplings cancel, and a lone layer or chain of such spins never quite orders. So the Monte Carlo's figure is only an estimate: the temperature at which the order spreads across the finite sample that was simulated, or across one of its layers. Whether and where the real crystal orders would depend on its anisotropy and on quantum fluctuations, which are left out.", "The magnons are from linear spin-wave theory without anisotropy. The long waves' speed in the slowest direction couldn't be settled.", "The response is on a k-mesh of 60 points, with a smearing of 0.05 eV.", "For Cr, Mn, Fe and Ni, r²SCAN's couplings are usually too strong (judging by Alaei et al., arXiv:2504.15764). Classical spins order too low, which partly hides that in the temperature."]}, "run_times": {"this_property": ["r²SCAN single point (12 atoms, 36 k-points, spin-polarised, light settings): 35 s on 4 vCPUs (Intel Xeon).", "r²SCAN single point with exchange couplings (12 atoms, 60 k-points, spin-polarised): 2.1 min on 16 vCPUs (Intel Xeon).", "UppASD, classical Heisenberg Monte Carlo temperature scan with the model's ground state and spin waves (2 spins and 64 couplings per cell, supercells of some thousands of spins): 2.1 min on 2 vCPUs (AMD EPYC).", "Together these used 40 vCPU-minutes."]}}